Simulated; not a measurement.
{"formula": "VSb(SeO3)4", "space_group": "P2_1/c", "property": "magnetic ground state among collinear orders", "method": {"name": "r²SCAN", "program": "dft", "known_error": "On insulators without a U in our tests, it told rightly whether a magnet has a net moment or is an antiferromagnet in 124 of 135, missed measured ordered moments by 0.4 μB on average, and gave an order to 9 of 22 that really have none. Its competing phases and elements may have used any of our builds. Put on one zero, their energies agreed within 0.13 meV per atom in nine of ten, but about one magnetic run in fifty ended in another state."}, "notes": ["The moments are spins alone, and a site's is that within a sphere whose radius is about 0.4 of its atom's shortest bond.", "The values with spin–orbit coupling rest on a further run, with no atom moved and the spins started along c. All the others leave it out."], "caution": "Some of these results are doubtful; see the notes after them.", "structure": {"cell": {"a": 8.05, "b": 8.091, "c": 8.108, "beta": 90.73}, "sites": [["V", "2a", 0, 0, 0], ["Sb", "2d", 0.5, 0, 0.5], ["Se", "4e", 0.1607, 0.1708, 0.3296], ["Se", "4e", 0.3252, 0.6664, 0.3337], ["O", "4e", 0.0285, 0.0351, 0.2413], ["O", "4e", 0.0339, 0.2408, 0.9674], ["O", "4e", 0.2463, 0.5362, 0.4701], ["O", "4e", 0.2592, 0.0277, 0.4664], ["O", "4e", 0.4661, 0.5328, 0.2409], ["O", "4e", 0.4741, 0.7415, 0.9631]], "relaxed_in": "r²SCAN", "starting_structure": "a calculated one from the Alexandria database"}, "values": {"magnetic_order": "ferromagnetic", "kind_of_order_is_decided_in_this_method": false, "net_moment_μB_per_formula_unit": 2.0, "magnetisation_T": 0.088, "site_moments_μB": {"V": 1.51}, "with_spin_orbit": {"sizes_of_spin_moments_μB": {"V": 1.51}, "net_spin_moment_μB_per_formula_unit": 2.0}, "without_it_on_the_same_k_points": {"sizes_of_spin_moments_μB": {"V": 1.51}, "net_spin_moment_μB_per_formula_unit": 2.0}, "list_of_orders": [{"order": "parallel spins", "energy_meV_per_magnetic_atom": 0}, {"order": "spins opposed in none of the V–V pairs at 5.73 Å and all at 8.05 Å", "energy_meV_per_magnetic_atom": 0.0}, {"order": "spins opposed in half of the V–V pairs at 5.73 Å and none at 8.05 Å", "energy_meV_per_magnetic_atom": 1.2}, {"order": "spins opposed in half of the V–V pairs at 5.73 Å and all at 8.05 Å", "energy_meV_per_magnetic_atom": 1.2}, {"order": "spins opposed in all of the V–V pairs at 5.73 Å and none at 8.05 Å", "energy_meV_per_magnetic_atom": 2.4}]}, "ground_state": {"method": "r²SCAN", "program": "dft", "energy_above_hull_meV_per_atom": 0}, "notes_on_the_results": {"notes": ["By their coarse meshes of k-points, the list's energies can be several meV off.", "The magnetic order is undecided, since the lowest states are too close to rank with confidence. One of them has opposed spins and no net moment, and the values are for another.", "This is the lowest state found from eight collinear starts. The list's distances and energies, per V, are from rougher runs with fewer k-points, on the structure relaxed from parallel spins. With the full k-points, and relaxed only where that promised a gain, the best other state lies within 0.1 meV per V of it. In the rougher runs, an opposed order at +2.4 meV per V has a gap in r²SCAN that is 0.16 eV wider than parallel spins'. The list leaves out further states, from +1.3 up.", "Without a U, the gap in r²SCAN of a compound with moments on an open d shell can be several times too narrow."]}}